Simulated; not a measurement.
{"formula": "SrRh2SiAs", "space_group": "I4mm", "property": "relaxed structure and formation energy", "method": {"name": "r²SCAN", "program": "dft", "known_error": "On compounds other than oxides and halides in our tests, it missed measured formation enthalpies by 0.06 eV per atom and volumes by 1.6% on average. Its competing phases and elements may have used any of our builds. Put on one zero, their energies agreed within 0.13 meV per atom in nine of ten, but about one magnetic run in fifty ended in another state."}, "notes": ["A learned potential took the relaxation's first steps, and DFT finished it. No distortion of lower symmetry was looked for, except any that an order of spins or orbitals brings, so the crystal may be unstable against one.", "The hull is built from a list of measured and predicted phases of these elements, in the same method. Most of those were relaxed by a learned potential and then loosely by DFT, which in a few left the potential's cell as it was.", "In our tests the cohesive energies of 22 transition metals missed by 0.4 eV per atom on average, and a compound carries its elements' errors in proportion.", "The states at the Fermi level are averaged over about 0.1 eV.", "Our list of phases has no other structure of this formula, so none was compared."], "structure": {"cell": {"a": 4.137, "c": 10.796}, "sites": [["Sr", "2a", 0, 0, 0], ["Rh", "4b", 0, 0.5, 0.2465], ["Si", "2a", 0, 0, 0.6414], ["As", "2a", 0, 0, 0.3754]], "relaxed_in": "r²SCAN", "before_relaxation": {"source": "a calculated one from the Open Quantum Materials Database", "space_group": "I4mm", "cell": {"a": 4.179, "c": 10.736}, "sites": [["Sr", "2a", 0, 0, 0], ["Rh", "4b", 0, 0.5, 0.2459], ["Si", "2a", 0, 0, 0.6379], ["As", "2a", 0, 0, 0.3767]]}}, "values": {"formation_energy_eV_per_atom": -0.945, "energy_above_hull_meV_per_atom": 50, "cohesive_energy_eV_per_atom": 4.99, "band_gap_eV": 0.0, "states_at_fermi_level_per_eV_per_atom": 0.53, "unenhanced_sommerfeld_coefficient_mJ_per_K2_per_mol_of_atoms": 1.25, "density_g_per_cm3": 7.12, "volume_Å3_per_atom": 18.48, "magnetic_order": "none", "dimensions_of_bonding": 3, "is_polar": true, "nearest_neighbours_Å": {"Rh–Si": 2.36, "Rh–As": 2.49, "Sr–As": 3.22}, "neighbours": {"Sr": "4 As at 3.22 Å and 4 Si at 3.30 Å [1 more Si at 3.87 Å]", "Rh": "2 Si at 2.36 Å, 2 As at 2.49 Å and 4 Rh at 2.93 Å", "Si": "4 Rh at 2.36 Å, 1 As at 2.87 Å and 4 Sr at 3.30 Å [1 more Sr at 3.87 Å]", "As": "4 Rh at 2.49 Å, 1 Si at 2.87 Å and 4 Sr at 3.22 Å"}, "shortest_distances_of_other_pairs_Å": {"Sr–Rh": 3.37}, "lowest_mixture_of_other_formulas": [{"formula": "Rh3Si2", "space_group": "P-3m1", "share_of_atoms": 0.444, "formation_energy_eV_per_atom": -0.858, "structure_is_from": "the Materials Project"}, {"formula": "Sr4As3", "space_group": "Pbam", "share_of_atoms": 0.311, "formation_energy_eV_per_atom": -1.353, "structure_is_from": "the Materials Project"}, {"formula": "SrRh6SiAs3", "space_group": "P-6m2", "share_of_atoms": 0.244, "formation_energy_eV_per_atom": -0.79, "structure_is_from": "OQMD"}], "energy_above_that_mixture_meV_per_atom": 50}, "notes_on_the_results": {"notes": ["Through its 4 As, Sr shares edges with 4 Sr, and corners with 4 Sr (Sr–As–Sr 131°). That count leaves out Rh and Si.", "The formation energy is relative to fcc Sr (ferromagnetic in r²SCAN, unlike the real metal; the moments lower that metal by about 8 meV per Sr atom), fcc Rh, diamond Si and black As (not its usual form).", "No lower state came from starting with parallel or opposed spins."]}, "run_times": {"relaxation_and_ground_state": ["The learned potential PET-MAD, first guess at the structure, which DFT may not use (5 atoms): 14 s on 4 vCPUs (AMD EPYC).", "r²SCAN single point, 12 runs: from 6 s (5 atoms, 400 k-points, light settings) to 20 s (10 atoms, 200 k-points, spin-polarised, light settings) on 4 vCPUs (AMD EPYC), summing to 2.4 min.", "r²SCAN relaxation, 2 runs (5 atoms, 6 steps): 16 s (400 k-points) and 27 s (972 k-points) on 4 vCPUs (AMD EPYC).", "r²SCAN single point with band energies (5 atoms, 512 k-points, bands at 210 k-points): 19 s on 4 vCPUs (AMD EPYC).", "Together these used 15 vCPU-minutes."]}}